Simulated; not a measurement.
{"formula": "LiTaO3", "space_group": "R3c", "property": "a dopant's or impurity's charge states, levels and formation energy", "of": {"defect": "interstitial Ni"}, "series": ["Guests between the atoms in LiTaO3 (R3c)", "Ni between the atoms in different crystals"], "results": {"r²SCAN": {"method": {"name": "r²SCAN supercell at one k-point, searched from several starting structures in PBEsol, corrected for its size, and set against HSE06's band edges, with the energies of the states that are stable or nearly so from a larger supercell of 190 atoms", "program": "VASP 6.6.1 for the supercells and the alignment of the band edges, and our DFT code for the host's permittivities, gap in HSE06 and competing phases, with our own scripts for the search, the relaxations and the size correction", "known_error": "As it's run here, against 10 measured levels of interstitials (all in Si or Ge), this method was 0.08 eV off on average, or 7% of the gap (18% at worst), where guessing mid-gap is 27% off. Any that it didn't find in the gap (2) count as at its edge. That passed our mark. The tests of the method as it's run here weren't blind: the calculation, and our rules for which values count, were refined after results on those cases had been seen, though nothing was fitted to them. Formation energies were checked only for 8 interstitial 3d metals in Si, and were 0.43 eV (16%) from measured ones on average, and mostly too low.", "formation_energies": "They are VASP's, all lowered by 0.12 eV, which is our DFT code's difference from it on single points at a charge of +2, each with its own elements. That is because VASP's PAW files here are lighter."}, "values": {"host_band_gap_in_HSE06_eV": 5.44, "stable_charges": [4, 3, 2, 0], "further_charges_may_be_stable": true, "transition_levels": [{"charges": "+4/+3", "above_valence_band_eV": 1.76, "below_conduction_band_eV": 3.67}, {"charges": "+3/+2", "above_valence_band_eV": 1.81, "below_conduction_band_eV": 3.62}, {"charges": "+2/0", "above_valence_band_eV": 4.26, "below_conduction_band_eV": 1.18}], "formation_energy_with_fermi_level_at_valence_band_top_eV": {"+4": -8.83, "+3": -7.07, "+2": -5.25, "+1": -0.9, "0": 3.26}, "formation_energy_with_fermi_level_in_mid_gap_eV": 0.18, "growth_for_these_energies": {"favours_the_defect": "most", "chemical_potentials_from_elements_at_0_K_eV": {"Ni": 0.0}, "in_equilibrium_with": ["elemental Ni"]}, "unpaired_electrons": {"+4": 0, "+3": 1, "+2": 2, "0": 0}, "capture_of_a_carrier": {"charge_before": 3, "captures": "electron", "zero_phonon_line_eV": 3.62, "relaxation_energy_eV": 1.18, "mean_phonon_energy_meV": 68, "huang_rhys_factor": 17.3, "classical_barrier_to_nonradiative_capture_eV": 1.27, "emission_peak_if_radiative_eV": 2.44, "emission_width_at_300_K_eV": 0.72}}, "bader_charges": {"method": "Bader's partition of r²SCAN's density in our DFT code, on VASP's structures and spins, in units of e. They are usually much smaller than formal charges.", "by_the_cell's_charge": {"+4": {"guest": 1.5, "nearest_neighbours": [{"element": "Li", "count": 1, "mean_charge": 0.89, "in_the_perfect_crystal": 0.91}, {"element": "O", "count": 6, "mean_charge": -1.19, "in_the_perfect_crystal": -1.32}]}, "+3": {"guest": 1.37, "nearest_neighbours": [{"element": "Li", "count": 1, "mean_charge": 0.88, "in_the_perfect_crystal": 0.91}, {"element": "O", "count": 6, "mean_charge": -1.26, "in_the_perfect_crystal": -1.32}]}, "+2": {"guest": 1.22, "nearest_neighbours": [{"element": "Li", "count": 1, "mean_charge": 0.88, "in_the_perfect_crystal": 0.91}, {"element": "O", "count": 6, "mean_charge": -1.33, "in_the_perfect_crystal": -1.32}]}, "0": {"guest": 0.32, "nearest_neighbours": [{"element": "O", "count": 3, "mean_charge": -1.28, "in_the_perfect_crystal": -1.32}]}}}, "second_code": {"method": "Our DFT code repeated the stable states in r²SCAN as single points on VASP's structures and spins, with its own PAW files and its own energies of the elements. It then searched each for a lower electronic state, with the spin free and the atoms held. The structures, the band edges, any change in a larger supercell and any hydrogen-like estimate are taken from the first calculation, so those aren't checked.", "levels_above_valence_band": {"(+4/+3)": {"VASP_eV": 1.76, "dft_eV": 1.8, "difference_as_percent_of_the_gap": 0.7}, "(+3/+2)": {"VASP_eV": 1.81, "dft_eV": 1.84, "difference_as_percent_of_the_gap": 0.5}, "(+2/0)": {"VASP_eV": 4.26, "dft_eV": 4.31, "difference_as_percent_of_the_gap": 0.9}}, "formation_energy_from_the_elements_in_mid_gap": {"VASP_eV": 0.3, "dft_eV": 0.18, "difference_as_percent": -38.9}, "search_by_charge": {"+4": "It found no state more than 0.05 eV lower.", "+3": "It found no state more than 0.05 eV lower.", "+2": "It found no state more than 0.05 eV lower.", "0": "It found no state more than 0.05 eV lower."}}, "g0w0": {"method": "Our DFT code ran G₀W₀ from r²SCAN, without spin–orbit coupling, on the host's own cell, with a k-mesh of 3×3×3, and on the defect's closed shells, with the supercell's 80 sites and one k-point. A closed shell's quasiparticle gives the level with the atoms held, and our own code corrects that for the cell's size, taking its charge as a point. VASP's energy of the relaxation that follows is added where an electron leaves, and subtracted where one arrives. A level that takes several electrons at once is the mean of its steps. These levels weren't converged in the cell's size or checked against measurements, and a d or f level can depend strongly on the functional from which G₀W₀ starts.", "host's_gap_eV": 5.8, "levels": {"(+4/+3)": {"r²SCAN's_level_as_percent_of_HSE06's_gap": 32, "doubt": "Our DFT code warned of this quasiparticle, or it mixes several of r²SCAN's orbitals.", "G₀W₀'s_level_above_its_valence_band_eV": 1.8, "as_percent_of_its_gap": 31, "steps": [{"from_charge": 4, "to_charge": 3, "G₀W₀'s_level_with_the_atoms_held_eV": 2.94, "r²SCAN's_relaxation_energy_eV": 1.04, "change_in_a_larger_supercell_eV": -0.09}]}}}}, "HSE06": {"method": {"name": "HSE06 supercell at one k-point, with the atoms relaxed from where r²SCAN left them after a search in PBEsol, and also from where the other hybrid did, and corrected for its size, with r²SCAN's changes of energy in a larger supercell of 190 atoms", "program": "Our DFT code, after the semilocal runs in VASP 6.6.1, with our own scripts for the search, the relaxations and the size correction", "known_error": "As it's run here, against 9 measured levels of interstitials (all in Si or Ge), this method was 0.13 eV off on average, or 12% of the gap (28% at worst), where guessing mid-gap is 26% off. Any that it didn't find in the gap (2) count as at its edge. That missed our pass mark, since it lacked over a fifth of the levels. It gave no value for 1 more. The tests of the method as it's run here weren't blind: the calculation, and our rules for which values count, were refined after results on those cases had been seen, though nothing was fitted to them."}, "values": {"host_band_gap_eV": 5.43, "stable_charges": [4, 3, 2, 1, 0], "further_charges_may_be_stable": true, "transition_levels": [{"charges": "+4/+3", "above_valence_band_eV": 1.38, "below_conduction_band_eV": 4.05}, {"charges": "+3/+2", "above_valence_band_eV": 1.46, "below_conduction_band_eV": 3.97}, {"charges": "+2/+1", "above_valence_band_eV": 4.49, "below_conduction_band_eV": 0.94}, {"charges": "+1/0", "above_valence_band_eV": 4.67, "below_conduction_band_eV": 0.75}], "capture_of_a_carrier": {"charge_before": 3, "captures": "electron", "zero_phonon_line_eV": 3.97, "relaxation_energy_eV": 1.38, "mean_phonon_energy_meV": 72, "huang_rhys_factor": 19.1, "classical_barrier_to_nonradiative_capture_eV": 1.22, "emission_peak_if_radiative_eV": 2.59, "emission_width_at_300_K_eV": 0.79}}}, "DD-RSH-CAM": {"method": {"name": "DD-RSH-CAM supercell at one k-point, with the atoms relaxed from where r²SCAN left them after a search in PBEsol, and also from where the other hybrid did, and corrected for its size, with r²SCAN's changes of energy in a larger supercell of 190 atoms", "program": "Our DFT code, after the semilocal runs in VASP 6.6.1, with our own scripts for the search, the relaxations and the size correction", "known_error": "As it's run here, against 9 measured levels of interstitials (all in Si or Ge), this method was 0.23 eV off on average, or 20% of the gap (54% at worst), and mostly too high, where guessing mid-gap is 26% off. Any that it didn't find in the gap (2) count as at its edge. That missed our pass mark, since it lacked over a fifth of the levels. It gave no value for 1 more. The tests of the method as it's run here weren't blind: the calculation, and our rules for which values count, were refined after results on those cases had been seen, though nothing was fitted to them."}, "values": {"host_band_gap_eV": 6.54, "stable_charges": [4, 3, 2, 0], "further_charges_may_be_stable": true, "transition_levels": [{"charges": "+4/+3", "above_valence_band_eV": 1.22, "below_conduction_band_eV": 5.32}, {"charges": "+3/+2", "above_valence_band_eV": 1.55, "below_conduction_band_eV": 4.99}, {"charges": "+2/0", "above_valence_band_eV": 6.35, "below_conduction_band_eV": 0.19}], "capture_of_a_carrier": {"charge_before": 3, "captures": "electron", "zero_phonon_line_eV": 4.99, "relaxation_energy_eV": 1.15, "mean_phonon_energy_meV": 75, "huang_rhys_factor": 15.3, "classical_barrier_to_nonradiative_capture_eV": 3.22, "emission_peak_if_radiative_eV": 3.84, "emission_width_at_300_K_eV": 0.73}}}}, "agreement": "The functionals r²SCAN, HSE06 and DD-RSH-CAM agree that this defect can turn positive (a donor level), but not on its charges: in r²SCAN and DD-RSH-CAM it is stable at a charge of +4, +3, +2 and 0; in HSE06 at +4, +3, +2, +1 and 0. A level counts here however deep it is, and needn't dope the crystal. Further charges may be stable in each. Of the levels that can be compared, (+2/0) differs most: r²SCAN and DD-RSH-CAM put it 78% and 97% of the way up their gaps, and differ by 19% of the gap. These results aren't independent: the hybrids start from r²SCAN's structures and spins, or from each other's, and try no other charge, and r²SCAN takes HSE06's band edges. At a charge of +3 their spins differ, with a net moment of 1 μB in r²SCAN, 1 μB in HSE06 and 3 μB in DD-RSH-CAM.", "formation_energy_from_the_elements_in_mid_gap": {"about": "The guest comes from its element at 0 K, and any atom that it replaces returns to its own, so no compound limits their chemical potentials. The Fermi level is in the middle of HSE06's gap, and each method has its own lowest charge there. The elements have r²SCAN's structures and magnetic orders in each method, but for weak moments and moves worth under 0.05 eV, and any change that r²SCAN found in a larger supercell is added in each. Unless it's noted otherwise, the r²SCAN and rev-vdW-DF2 values are VASP's, shifted by our DFT code's difference from it on single points in r²SCAN. The HSE06 value comes from the same code and supercells as its levels, with no dispersion forces. The rev-vdW-DF2 value comes from single points in VASP on r²SCAN's structures and spins, at each charge within 0.5 eV of the lowest in r²SCAN. HSE06's and rev-vdW-DF2's formation energies haven't been checked against measurements. HSE06's value rests on elemental Ni, and a hybrid is poorly suited to a magnetic metal.", "r²SCAN": {"program": "VASP, shifted towards our DFT code", "charge": 2, "energy_eV": 0.18}, "HSE06": {"program": "our DFT code", "charge": 2, "energy_eV": -0.57, "by_charge_with_fermi_level_at_valence_band_top_eV": {"+4": -8.83, "+3": -7.45, "+2": -6.0, "+1": -1.51, "0": 3.17}}, "rev-vdW-DF2": {"program": "VASP, shifted towards our DFT code", "charge": 2, "energy_eV": 1.03}, "agreement": {"on_the_sign": "they disagree", "spread_eV": 1.6, "spread_as_percent_of_the_mean_size": 270}}, "explaining_quantities": {"about": "These are for the first supercell, and the charges that came out stable, except those whose energy is only an estimate. Each functional relaxes from the last one's structure, and stops once it's predicted to gain under 8 meV more (16 in r²SCAN, after its first step), so distances may be a few hundredths of an Å off its own minimum, or still the last one's. One k-point can split bonds that should be equal, by as much as 6% for a soft centre in a narrow gap, and so a splitting of that size doesn't show a real distortion. A guest's move off its site may be false too. Orbitals are Kohn–Sham ones at the supercell's one k-point, which misses the band edges, and count from that functional's own valence-band top with no correction for the cell's charge, so they aren't transition levels. The nearest atoms needn't all be bonded.", "host_band_edges_on_r²SCAN's_structure_with_the_mean_potentials_aligned": {"r²SCAN": {"valence_band_top_eV": 0.0, "conduction_band_bottom_eV": 4.33}, "HSE06": {"valence_band_top_eV": -0.72, "conduction_band_bottom_eV": 4.71}}, "host_static_permittivity_in_r²SCAN_principal_values": [34.2, 39.5, 39.5], "r²SCAN": {"moments_and_shares": "within VASP's atomic spheres", "by_charge": {"+4": {"nearest_atoms_Å": {"O": [1.85, 1.86, 1.86, 1.93, 1.93, 1.93], "Li": [2.25]}, "largest_move_of_a_host_atom_Å": 0.54, "the_cell's_moment_μB": 0, "highest_filled_orbital": {"eV": -0.01, "percent_on_the_guest": 1}, "lowest_empty_orbital": {"eV": 1.89, "percent_on_the_guest": 55}}, "+3": {"nearest_atoms_Å": {"O": [1.88, 1.9, 1.94, 1.95, 2.05, 2.1], "Li": [2.22]}, "largest_move_of_a_host_atom_Å": 0.53, "the_cell's_moment_μB": 1, "moment_on_the_guest_μB": 0.83, "highest_filled_orbital": {"eV": 0.91, "percent_on_the_guest": 45}, "lowest_empty_orbital": {"eV": 1.79, "percent_on_the_guest": 53}}, "+2": {"nearest_atoms_Å": {"O": [2.04, 2.04, 2.05, 2.05, 2.05, 2.05], "Li": [2.19]}, "largest_move_of_a_host_atom_Å": 0.54, "the_cell's_moment_μB": 2, "moment_on_the_guest_μB": 1.58, "highest_filled_orbital": {"eV": 1.0, "percent_on_the_guest": 46}, "lowest_empty_orbital": {"eV": 4.07, "percent_on_the_guest": 68}}, "0": {"nearest_atoms_Å": {"O": [1.82, 1.83, 2.07], "Li": [2.4]}, "largest_move_of_a_host_atom_Å": 1.29, "the_cell's_moment_μB": 0, "highest_filled_orbital": {"eV": 2.34, "percent_on_the_guest": 86}, "lowest_empty_orbital": {"eV": 4.36, "percent_on_the_guest": 0}}}}, "HSE06": {"moments_and_shares": "Hirshfeld's and Voronoi's, in our DFT code", "by_charge": {"+4": {"nearest_atoms_Å": {"O": [1.83, 1.83, 1.83, 1.93, 1.93, 1.93], "Li": [2.25]}, "largest_move_of_a_host_atom_Å": 0.62, "the_cell's_moment_μB": 0, "highest_filled_orbital": {"eV": -0.03, "percent_on_the_guest": 0}, "lowest_empty_orbital": {"eV": 3.3, "percent_on_the_guest": 49}}, "+3": {"nearest_atoms_Å": {"O": [1.85, 1.87, 1.93, 1.94, 2.04, 2.11], "Li": [2.23]}, "largest_move_of_a_host_atom_Å": 0.55, "the_cell's_moment_μB": 1, "moment_on_the_guest_μB": 0.86, "highest_filled_orbital": {"eV": 0.5, "percent_on_the_guest": 24}, "lowest_empty_orbital": {"eV": 3.21, "percent_on_the_guest": 49}}, "+2": {"nearest_atoms_Å": {"O": [2.04, 2.04, 2.05, 2.05, 2.06, 2.06], "Li": [2.19]}, "largest_move_of_a_host_atom_Å": 0.56, "the_cell's_moment_μB": 2, "moment_on_the_guest_μB": 1.65, "highest_filled_orbital": {"eV": 0.54, "percent_on_the_guest": 26}, "lowest_empty_orbital": {"eV": 5.51, "percent_on_the_guest": 1}}, "+1": {"nearest_atoms_Å": {"O": [2.06, 2.07, 2.09, 2.11, 2.2, 2.39], "Li": [2.15], "Ta": [2.47]}, "largest_move_of_a_host_atom_Å": 0.54, "the_cell's_moment_μB": 1, "moment_on_the_guest_μB": 0.95, "highest_filled_orbital": {"eV": 3.01, "percent_on_the_guest": 76}, "lowest_empty_orbital": {"eV": 5.62, "percent_on_the_guest": 1}}, "0": {"nearest_atoms_Å": {"O": [1.8, 1.82, 2.09], "Li": [2.41]}, "largest_move_of_a_host_atom_Å": 1.28, "the_cell's_moment_μB": 0, "highest_filled_orbital": {"eV": 2.57, "percent_on_the_guest": 54}, "lowest_empty_orbital": {"eV": 5.51, "percent_on_the_guest": 0}}}}, "DD-RSH-CAM": {"moments_and_shares": "Hirshfeld's and Voronoi's, in our DFT code", "by_charge": {"+4": {"nearest_atoms_Å": {"O": [1.91, 1.92, 1.91, 1.99, 1.99, 1.99], "Li": [2.22]}, "largest_move_of_a_host_atom_Å": 0.63, "the_cell's_moment_μB": 0, "moment_on_the_guest_μB": 1.44, "highest_filled_orbital": {"eV": 0.0, "percent_on_the_guest": 2}, "lowest_empty_orbital": {"eV": 3.4, "percent_on_the_guest": 15}}, "+3": {"nearest_atoms_Å": {"O": [1.94, 1.95, 1.96, 1.97, 1.99, 2.0], "Li": [2.24]}, "largest_move_of_a_host_atom_Å": 0.61, "the_cell's_moment_μB": 3, "moment_on_the_guest_μB": 2.36, "highest_filled_orbital": {"eV": -0.02, "percent_on_the_guest": 0}, "lowest_empty_orbital": {"eV": 5.34, "percent_on_the_guest": 80}}, "+2": {"nearest_atoms_Å": {"O": [2.04, 2.04, 2.05, 2.05, 2.05, 2.06], "Li": [2.18]}, "largest_move_of_a_host_atom_Å": 0.59, "the_cell's_moment_μB": 2, "moment_on_the_guest_μB": 1.78, "highest_filled_orbital": {"eV": 0.18, "percent_on_the_guest": 10}, "lowest_empty_orbital": {"eV": 6.64, "percent_on_the_guest": 0}}, "0": {"nearest_atoms_Å": {"O": [1.84, 1.85, 2.06], "Li": [2.41]}, "largest_move_of_a_host_atom_Å": 1.29, "the_cell's_moment_μB": 0, "moment_on_the_guest_μB": -0.71, "highest_filled_orbital": {"eV": 3.96, "percent_on_the_guest": 25}, "lowest_empty_orbital": {"eV": 6.61, "percent_on_the_guest": 0}}}}}, "structure": {"host": {"relaxed_in": "r²SCAN", "relaxed_by": "our DFT code", "cell": {"a": 5.137, "c": 13.801}, "sites": [["Li", "6a", 0, 0, 0], ["Ta", "6a", 0, 0, 0.2171], ["O", "18b", 0.0471, 0.3436, 0.286]], "starting_structure": "a measured one from the Crystallography Open Database"}, "defect_in_r²SCAN": {"supercell_vectors_Å": [[5.137, -8.898, 0.0], [-5.137, -8.898, 0.0], [-5.137, -2.966, -9.201]], "the_16_nearest_atoms_from_the_guest_by_charge_Å": {"+4": [["O", -0.62, 1.34, -1.12], ["O", -0.85, -1.2, -1.13], ["O", 1.47, -0.14, -1.13], ["O", -1.66, 0.03, 0.99], ["O", 0.81, -1.46, 0.98], ["O", 0.86, 1.42, 0.99], ["Li", 0.01, 0.01, 2.25], ["Ta", 0.01, 0.0, -2.64], ["Ta", 2.64, -1.51, 0.09], ["Ta", -2.63, -1.54, 0.08], ["Ta", -0.01, 3.05, 0.09], ["Li", -2.61, 1.48, -0.6], ["Li", 0.02, -3.0, -0.6], ["Li", 2.6, 1.52, -0.6], ["O", -1.61, 2.77, 1.09], ["O", -1.59, -2.78, 1.09]], "+3": [["O", -0.61, 1.35, -1.15], ["O", -0.89, -1.21, -1.16], ["O", 0.81, -1.48, 0.96], ["O", 0.87, 1.45, 0.98], ["O", 1.59, -0.2, -1.29], ["O", -1.83, 0.04, 1.03], ["Li", -0.04, 0.01, 2.22], ["Ta", 0.04, -0.02, -2.6], ["Ta", 2.62, -1.5, 0.03], ["Ta", -0.03, 3.03, 0.06], ["Li", 2.57, 1.49, -0.66], ["Ta", -2.64, -1.51, 0.08], ["Li", -0.01, -2.99, -0.63], ["Li", -2.61, 1.48, -0.62], ["O", 3.19, 0.03, 1.03], ["O", -1.64, 2.76, 1.06]], "+2": [["O", -0.62, 1.46, -1.29], ["O", -1.79, 0.03, 0.98], ["O", 1.58, -0.2, -1.29], ["O", 0.93, 1.54, 0.99], ["O", 0.87, -1.58, 0.98], ["O", -0.96, -1.27, -1.3], ["Li", 0.02, 0.0, 2.19], ["Ta", 0.01, -0.01, -2.58], ["Ta", -0.02, 3.01, 0.01], ["Ta", 2.62, -1.5, 0.01], ["Ta", -2.6, -1.52, 0.01], ["Li", -2.58, 1.49, -0.67], ["Li", 2.59, 1.48, -0.68], ["Li", 0.0, -2.99, -0.69], ["O", -1.62, 2.75, 1.01], ["O", 3.2, 0.03, 1.0]], "0": [["O", -0.67, 1.08, 1.3], ["O", 0.25, -1.03, -1.5], ["O", 1.64, -0.74, 1.02], ["Li", 1.14, 0.86, -1.94], ["Li", -1.61, -0.83, 1.79], ["Ta", 1.08, -2.34, -0.02], ["Ta", -1.55, 2.18, -0.05], ["Ta", 1.06, 0.72, 2.36], ["O", -0.59, -2.49, 0.97], ["Ta", -1.55, -0.66, -2.2], ["O", 0.0, 2.43, -1.38], ["O", -2.38, 0.93, -1.47], ["O", 1.95, 2.04, 1.05], ["O", 2.97, 0.78, -1.34], ["O", 0.03, -0.58, 3.31], ["O", -2.49, -2.03, -1.27]]}}}, "notes": {"on all the methods": ["Charges from +4 to 0 were calculated, in a supercell of 80 atoms whose images lie 10.3 Å apart. There, at one mean-value k-point, away from Γ, VASP relaxed 100 defect structures with PBEsol, and then, with r²SCAN, the best at each charge that the defect held. A relaxation stops, often at its first step in the second functional, once it is predicted to gain under 4 meV more in the first or 8 meV in the second (16 after its first step), and that gain is counted. One that runs out of steps may have up to 50 meV left. The size correction (after Kumagai and Oba) uses a static permittivity of 34 to 39 by axis. Of the structures in PBEsol, 60 began from random places, at charges of +4, +3, +2, +1 and 0. Where PBEsol left other forms near the best there, the lowest few were relaxed in r²SCAN too. Last, eight in PBEsol began from the best structure of a nearby charge. That stage found no clearly lower state that is counted. Since the first supercell's size can decide between close structures, one more of them, at a charge of +4, was relaxed in r²SCAN in a larger one too. No clearly lower state came of that.", "No charge more positive than +4 was calculated, though it may reach one, so a level may be missing, and the formation energy too high.", "Only its likeliest places and some random ones were calculated, so a lower one may have been missed.", "A guest that takes a host atom's site, and leaves that atom between the others, can count as this defect too, but the search often misses such forms. The values aren't compared with those of the two as separate defects, which may cost less.", "Only the nearest neighbours are listed, so longer bonds may be left out.", "Every value leaves out spin–orbit coupling, which in r²SCAN narrows the host's gap by 0.12 eV (3%).", "The host was relaxed with its symmetry kept. On a coarser k-mesh that both codes took, VASP's gap with the supercell's PAW files differs from our DFT code's in HSE06 by −0.098 eV (−1.8%), and in DD-RSH-CAM by −0.198 eV (−3.0%). The conduction-band bottom is set by our DFT code's gap, so depths below it from VASP's cells would change by as much against VASP's own.", "DD-RSH-CAM's share of exact exchange comes from the electronic permittivity in r²SCAN, and wasn't made self-consistent. Fitted to the screening in the random-phase approximation on r²SCAN's bands, its inverse range is 1.42 Å⁻¹.", "The search can still miss a lower structure. In 91 settled defects of a random sample, twelve further random starting structures at each charge that they held lowered the least energy at some Fermi level by over 0.1 eV in 11, in r²SCAN's first supercell. The median of those falls was 0.4 eV (17% of the gap), and the largest 1.9 eV. Counting unstable charges too, 27 of 424 states fell by over 0.1 eV. This record's values include no such further random structures.", "To scale any error here, 0.1 eV is 1.8% of this crystal's gap in HSE06. The tests and other runs of ours that the methods' notes cite mostly used earlier builds of the programs."], "on r²SCAN": ["Aligned by the mean electrostatic potential, HSE06's valence-band top lies 0.72 eV below r²SCAN's, and its conduction-band bottom 0.38 eV above r²SCAN's, whose gap is 4.33 eV with the supercell's settings. Unless it is said below, a deep level stays put while those edges move, so its depth changes by that edge's shift.", "With r²SCAN, VASP also relaxed the states that are stable or nearly so in a larger supercell, of 190 atoms whose images lie 13.7 Å apart, and corrected them likewise. That changed their energies by +0.23 eV at +4, +0.13 eV at +3, +0.12 eV at +2, +0.04 eV at +1 and −0.02 eV at 0. The results include those changes, while the structures and the relaxation that follows a capture are the first cell's. Any other charge takes the change of the nearest one that was repeated. Counting from the valence-band top, the first cell alone gave (+4/+2) at 1.84 eV; (+2/0) at 4.33 eV. A still larger cell might move the formation energy by up to as much again, either way.", "The level (+2/0) takes more than one electron at once (negative U), and there the charge +1 lies 0.10 eV higher.", "At a charge of +2, with two unpaired electrons and 80% of the atoms' spin on one Ni, it has 6 O at 2.05 Å and 1 Li at 2.19 Å. At a charge of +3, with one unpaired electron and 75% of the atoms' spin on one Ni, it has 6 O at 1.88 to 2.10 Å and 1 Li at 2.22 Å. At a charge of +4, it has 6 O at 1.85 to 1.93 Å and 1 Li at 2.25 Å. At a charge of 0, it has 3 O at 1.82 to 2.07 Å, and one Li atom has moved 1.3 Å away from it.", "At a charge of +3 the defect can capture an electron from the conduction-band bottom, which frees 3.62 eV. The atoms then move, by 2.1 amu^½ Å in mass-weighted distance, and give 1.18 eV to phonons, so the emission peaks at 2.44 eV. Of that relaxation, 0.35 eV is the correction for the cell's size, mostly for the ions' polarisation beyond it. The motion and its forces are only those within the cell. By the forces that set off that motion, the phonons' mean energy is 68 meV, and so the Huang–Rhys factor is 17. That makes the band 0.67 eV wide at half its height in the cold, and 0.72 eV at 300 K. The two states' parabolas cross 1.3 eV up, which is the classical barrier to capture without light. Any error in HSE06's gap passes into these energies. Stiff modes rule the phonons' mean energy, so the Huang–Rhys factor is a lower bound. This isn't the light of a transition within Ni's own d or f shells, which wasn't calculated. In our tests of an earlier version of this method in GaN, emission peaks were 0.15 to 0.9 eV too low, or 4 to 26% of its gap.", "Where Ni has a partly filled d or f shell, its levels are less sure, since r²SCAN misplaces such a shell. No run was made at a negative charge, since the search stops where PBEsol shows no level of the defect's own for more electrons, so such a state isn't ruled out.", "With the Fermi level less than 2.63 eV above the valence-band top its energy is below zero, so it would form until it had pushed the Fermi level back.", "The charge +3 is stable by only 0.02 eV, which is within this method's error, so it may not be stable at all. In such a compound of Ta, HSE06's gap may be too wide as well as too narrow, and the levels' depths err with it. The edges' error also passes into the formation energies of charged states, and of those with a shallow or localised carrier.", "The chemical potentials rest on energies at 0 K in r²SCAN, by our DFT code, of the elements, the host and any competing phases, each relaxed within its symmetry and searched for lower magnetic states in small cells. Those phases were picked from lists of known and predicted crystals by earlier calculations and learned potentials' estimates, so one may have been missed. Unmeasured cells that seem to be only the host with a little of the guest weren't counted."], "on HSE06": ["Our DFT code then relaxed the perfect cell and eight of the defect's structures in HSE06, on the same lattice. The perfect cell's atoms moved by up to 0.02 Å, which gained 0.08 eV, and the defect's structures were given the same moves beforehand. The valence-band top and the gap of 5.43 eV are HSE06's by our DFT code for the crystal's own cell, whose atoms were relaxed likewise, but on a k-mesh and with its symmetry kept. That narrowed the gap by 0.01 eV.", "At each structure's end our DFT code searched for a lower electronic state, with the net spin free. The atoms were held in that search, so it can miss a state that is lower only once they have moved. For the states that count it found none more than 0.03 eV lower.", "At a charge of +4 the defect was also relaxed from the structure and spin that it has in DD-RSH-CAM, which gave the state that counts, whose gain on relaxing is from there. At a charge of +3 the defect was also relaxed from the structure and spin that it has in DD-RSH-CAM, which gave no clearly lower state that it holds tightly. At a charge of 0 the defect was also relaxed from the structure and spin that it has in DD-RSH-CAM, which gave no clearly lower state that it holds tightly.", "With r²SCAN, VASP also relaxed the states that are stable or nearly so in a larger supercell, of 190 atoms whose images lie 13.7 Å apart, and corrected them likewise. That changed their energies by +0.23 eV at +4, +0.13 eV at +3, +0.12 eV at +2, +0.04 eV at +1 and −0.02 eV at 0. HSE06 wasn't run in that cell, and its energies at those charges are given the same changes. Any other charge takes the change of the nearest one that was repeated.", "As the Fermi level rises through the gap, the defect's charge goes from +4 to +3, then +2, then +1, then 0. (+4/+3) lies 1.38 eV above the valence-band top and 4.05 eV below the conduction-band bottom. (+3/+2) lies 1.46 eV above the valence-band top and 3.97 eV below the conduction-band bottom. (+2/+1) lies 4.49 eV above the valence-band top and 0.94 eV below the conduction-band bottom. (+1/0) lies 4.67 eV above the valence-band top and 0.75 eV below the conduction-band bottom. No negative state was found to be stable in the gap.", "Counting from the valence-band top, the study from r²SCAN's energies, in HSE06's gap of 5.44 eV on r²SCAN's structure, has (+4/+3) at 1.76 eV; (+3/+2) at 1.82 eV; (+2/0) at 4.26 eV.", "At a charge of +2, with two unpaired electrons and 83% of the atoms' spin on one Ni, it has 6 O at 2.05 Å and 1 Li at 2.19 Å. At a charge of +3, with one unpaired electron and 75% of the atoms' spin on one Ni, it has 6 O at 1.85 to 2.11 Å and 1 Li at 2.23 Å. At a charge of +1, with one unpaired electron and 85% of the atoms' spin on one Ni, it has 6 O at 2.06 to 2.39 Å, 1 Li at 2.15 Å and 1 Ta at 2.47 Å. At a charge of +4, it has 6 O at 1.83 to 1.93 Å. At a charge of 0, it has 3 O at 1.80 to 2.09 Å, and one Li atom has moved 1.3 Å away from it.", "The defect's own relaxation in HSE06 gained 0.46 eV at +4, 0.03 eV at +3, 0.02 eV at +2, 0.03 eV at +1 and 0.04 eV at 0.", "At a charge of +3 the defect can capture an electron from the conduction-band bottom, which frees 3.97 eV. The atoms then move, by 2.3 amu^½ Å in mass-weighted distance, and give 1.38 eV to phonons, so the emission peaks at 2.59 eV. Of that relaxation, 0.35 eV is the correction for the cell's size, mostly for the ions' polarisation beyond it. The motion and its forces are only those within the cell. By the forces that set off that motion, the phonons' mean energy is 72 meV, and so the Huang–Rhys factor is 19. That makes the band 0.74 eV wide at half its height in the cold, and 0.79 eV at 300 K. The two states' parabolas cross 1.2 eV up, which is the classical barrier to capture without light. Any error in HSE06's gap passes into these energies. Stiff modes rule the phonons' mean energy, so the Huang–Rhys factor is a lower bound. This isn't the light of a transition within Ni's own d or f shells, which wasn't calculated. This hybrid's light, as it's calculated here, wasn't checked against measurement.", "Where Ni has a partly filled d or f shell, its levels are less sure, since its starting structures and spins come from semilocal functionals, and a hybrid too can misplace such a shell. No run was made at a negative charge, since the search stops where PBEsol shows no level of the defect's own for more electrons, so such a state isn't ruled out.", "The charges +3 and +1 are stable by 0.09 eV at most, which is within this method's error, so they may not all be stable. In such a compound of Ta, HSE06's gap may be too wide as well as too narrow, and the levels' depths err with it."], "on DD-RSH-CAM": ["Our DFT code then relaxed the perfect cell and eight of the defect's structures in DD-RSH-CAM, on the same lattice. The perfect cell's atoms moved by up to 0.04 Å, which gained 0.30 eV, and the defect's structures were given the same moves beforehand. The valence-band top and the gap of 6.54 eV are DD-RSH-CAM's by our DFT code for the crystal's own cell, whose atoms were relaxed likewise, but on a k-mesh and with its symmetry kept. That narrowed the gap by 0.01 eV. DD-RSH-CAM's share of exact exchange falls from 100% at short range to 22% at long range, which is the inverse of the crystal's electronic permittivity, and is half way between at 0.3 Å. Where a band edge is made of d levels whose shell isn't full, DD-RSH-CAM's gap can be far too wide: by 1 to 3 eV in the monoxides from MnO to NiO (Liu et al., 2020, J. Phys.: Condens. Matter 32, 015502). In our tests it is 0.7 eV too wide in TiO₂, whose shell is empty, and in LiCoO₂, whose cobalt has no moment, it is 6.5 eV where HSE06 gives 4.2.", "At each structure's end our DFT code searched for a lower electronic state, with the net spin free. The atoms were held in that search, so it can miss a state that is lower only once they have moved. At a charge of +4 the state that counts is that search's, with opposed moments and no net spin, and lies 0.47 eV below the state with no net spin from which the search began, which is part of its gain on relaxing. At a charge of +3 the state that counts is that search's, with three unpaired electrons, and lies 0.23 eV below the state with one unpaired electron from which the search began, which is part of its gain on relaxing. At a charge of 0 the state that counts is that search's, with opposed moments and no net spin, and lies 0.30 eV below the state with no net spin from which the search began, which is part of its gain on relaxing.", "At a charge of +4 the defect was also relaxed from the structure and spin that it has in HSE06, which gave no clearly lower state that it holds tightly. At a charge of +3 the defect was also relaxed from the structure and spin that it has in HSE06, which gave no clearly lower state that it holds tightly. At a charge of 0 the defect was also relaxed from the structure and spin that it has in HSE06, which gave no clearly lower state that it holds tightly.", "With r²SCAN, VASP also relaxed the states that are stable or nearly so in a larger supercell, of 190 atoms whose images lie 13.7 Å apart, and corrected them likewise. That changed their energies by +0.23 eV at +4, +0.13 eV at +3, +0.12 eV at +2, +0.04 eV at +1 and −0.02 eV at 0. DD-RSH-CAM wasn't run in that cell, and its energies at those charges are given the same changes. Any other charge takes the change of the nearest one that was repeated.", "As the Fermi level rises through the gap, the defect's charge goes from +4 to +3, then +2, then 0. (+4/+3) lies 1.22 eV above the valence-band top and 5.32 eV below the conduction-band bottom. (+3/+2) lies 1.55 eV above the valence-band top and 4.99 eV below the conduction-band bottom. (+2/0) lies 6.35 eV above the valence-band top and 0.19 eV below the conduction-band bottom. It takes more than one electron at once, but there the charge +1 lies 0.01 eV higher, so near that a negative U isn't shown. No negative state was found to be stable in the gap.", "Counting from the valence-band top, the study from r²SCAN's energies, in HSE06's gap of 5.4 eV, has (+4/+3) at 1.76 eV; (+3/+2) at 1.82 eV; (+2/0) at 4.26 eV. That puts (+4/+3) 3.67 eV, (+3/+2) 3.62 eV and (+2/0) 1.18 eV below HSE06's conduction-band bottom.", "At a charge of +2, with two unpaired electrons and 89% of the atoms' spin on one Ni, it has 6 O at 2.05 Å and 1 Li at 2.18 Å. At a charge of +3, with three unpaired electrons and 78% of the atoms' spin on one Ni, it has 6 O at 1.94 to 2.00 Å and 1 Li at 2.24 Å. At a charge of +4, it has 6 O at 1.91 to 1.99 Å and 1 Li at 2.22 Å. At a charge of 0, it has 3 O at 1.84 to 2.06 Å, and one Li atom has moved 1.3 Å away from it.", "The defect's own relaxation in DD-RSH-CAM gained 0.63 eV at +4, 0.29 eV at +3, 0.05 eV at +2, 0.08 eV at +1 and 0.57 eV at 0.", "At a charge of +3 the defect can capture an electron from the conduction-band bottom, which frees 4.99 eV. The atoms then move, by 1.9 amu^½ Å in mass-weighted distance, and give 1.15 eV to phonons, so the emission peaks at 3.84 eV. Of that relaxation, 0.40 eV is the correction for the cell's size, mostly for the ions' polarisation beyond it. The motion and its forces are only those within the cell. By the forces that set off that motion, the phonons' mean energy is 75 meV, and so the Huang–Rhys factor is 15. That makes the band 0.69 eV wide at half its height in the cold, and 0.73 eV at 300 K. The two states' parabolas cross 3.2 eV up, which is the classical barrier to capture without light. Any error in DD-RSH-CAM's gap passes into these energies. Stiff modes rule the phonons' mean energy, so the Huang–Rhys factor is a lower bound. This isn't the light of a transition within Ni's own d or f shells, which wasn't calculated. This hybrid's light, as it's calculated here, wasn't checked against measurement.", "Where Ni has a partly filled d or f shell, its levels are less sure, since its starting structures and spins come from semilocal functionals, and a hybrid too can misplace such a shell. No run was made at a negative charge, since the search stops where PBEsol shows no level of the defect's own for more electrons, so such a state isn't ruled out.", "The search can miss holes that are trapped on separate anions, and the hybrid was given a further start for them only where its notes say so, on one choice of atoms. So a state with several holes may lie lower than any here, by some tenths of an eV or more, which would move or add levels on the valence band's side."]}, "run_times": ["HSE06 single point, with a search for lower states, in our DFT code, 2 runs (80 to 81 atoms): 482 to 1,083 s each on 8 vCPUs (AMD EPYC, Intel Xeon).", "HSE06 relaxation, with a search for lower states, in our DFT code, 9 runs (80 to 81 atoms): 239 to 5,804 s each on 8 vCPUs (AMD EPYC, Intel Xeon).", "HSE06 band edges of the host in our DFT code (10 atoms): 16 s on 16 vCPUs (AMD EPYC).", "HSE06 relaxation of the host's own cell in our DFT code (10 atoms): 72 s on 8 vCPUs (Intel Xeon).", "HSE06 band edges of the host in our DFT code (10 atoms): 183 s on 8 vCPUs (Intel Xeon).", "DD-RSH-CAM single point, with a search for lower states, in our DFT code, 2 runs (80 to 81 atoms): 613 to 1,003 s each on 8 vCPUs (AMD EPYC).", "DD-RSH-CAM relaxation, with a search for lower states, in our DFT code, 9 runs (80 to 81 atoms): 610 to 23,034 s each on 8 vCPUs (AMD EPYC, Intel Xeon).", "DD-RSH-CAM band edges of the host in our DFT code (10 atoms): 32 s on 16 vCPUs (AMD EPYC).", "DD-RSH-CAM relaxation of the host's own cell in our DFT code (10 atoms): 115 s on 8 vCPUs (AMD EPYC).", "DD-RSH-CAM band edges of the host in our DFT code (10 atoms): 120 s on 8 vCPUs (AMD EPYC).", "HSE06 single point of a reference in our DFT code (1 atoms): 104 s on 8 vCPUs (AMD EPYC).", "r²SCAN single point, with a search for lower states, in our DFT code, 5 runs (80 to 81 atoms): 74 to 186 s each on 8 vCPUs (AMD EPYC, Intel Xeon).", "r²SCAN single point of a reference in our DFT code (1 atoms): 5 s on 8 vCPUs (AMD EPYC).", "G₀W₀ of the host in our DFT code (10 atoms): 7 s on 16 vCPUs (AMD EPYC).", "G₀W₀ of a doped supercell in our DFT code (81 atoms): 159 s on 16 vCPUs (Intel Xeon)."]}